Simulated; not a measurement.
{"title": "A matched pair for the selective deposition of Cu: Cu(dmap)₂, with no inhibitor, on Cu(111) and on SiO₂", "precursor": "Cu(dmap)₂ [bis(1-dimethylamino-2-propoxo)copper]", "co-reactant": "H₂ [hydrogen]", "series": ["Selective deposition: each precursor, with no inhibitor, on two surfaces. The first is bare Cu(111), and the second is amorphous SiO₂ with 4.1 OH per nm²"], "method": "Plane-wave PAW DFT, on periodic slabs. Learned potentials quenched any glass and proposed the poses and paths, and r²SCAN+rVV10 refined the lowest, so it gives the structures, bond lengths and charges. The other functionals' energies are single points on those structures, with hybrids only where the slab has a gap. A lower pose or path may exist, and only a few sorts of first reaction were searched.", "known_errors": "Such calculations failed our test of whether they predict a measured selectivity. A kinetic rule, which we fixed beforehand, turned their energies into a call of growth on one surface, on the other, or with no selectivity. It was right for 22 of 50 published cases (44%), where always saying “no selectivity” is right for 25. Of the 25 selective cases it got 6 and had 3 backwards, and it called 9 of the other 25 selective. Where all the functionals agreed it was right for 19 of 38. On 24 further cases it got 11, as does that same guess. This tests the slabs, the energies and that rule together, and says nothing of any one energy's accuracy. The simpler comparisons of rates that are given here weren't tested themselves, and neither they nor the methods' agreement should be read as a forecast of whether or where a film grows. Each surface is one small, ideal patch, which is taken to stay as it is. A rate is that of the most reactive site that was found, however scarce, so a face with few such sites can seem as reactive as one with many. Steps, grain boundaries, dirt, later reactions, the precursor's decomposition in the gas and the growth of nuclei are left out, so a ratio of first steps' rates isn't a film's selectivity. This method's transition states missed our check against measurements: r²SCAN+rVV10 put 18 of 19, mostly of small molecules on silicon and metals, lower against the gas than experiments do, and was off by 0.38 eV on average (76% of their mean size, or 3.7 decades in a rate at 250 °C), and rev-vdW-DF2 by 0.30 eV (59%). A second check judged r²SCAN+rVV10's mean errors by pass marks that we fixed beforehand. Its measurements are mostly of small molecules, and its desorptions mostly of weakly bound ones, near 200 K. The 55 free-energy barriers to desorption from metals were 22% off, mostly too high, which passes, but is no better than guessing one value for all (rev-vdW-DF2 was 30% off, mostly too low, and misses). Without Au and Ag r²SCAN+rVV10's error is 32%, which would miss. The 31 on bare oxides and graphite were 18% off, which passes (rev-vdW-DF2 was 29% off, and misses). The 20 prefactors of desorption were 1.5 decades off, mostly too high, which only just passes, but is no better than guessing one value for all. The 16 free-energy barriers to a first reaction on metals were 26% off, mostly too low, which misses (rev-vdW-DF2 was 26% off, mostly too low, and misses). The 14 free-energy barriers to a layer's decomposition on metals were 51% off, mostly too high, which misses, and is no better than guessing one value for all (rev-vdW-DF2 was 50% off, and misses). The worst was four times too high, in a perfect layer that left its fragments no free site, and 3 more layers gave no value. The 10 chances that a precursor reacts at a collision were 4.2 decades off, too high in 8, which misses, and is no better than guessing one value for all (rev-vdW-DF2 was 4.0 decades off, too high in 8, and misses). About half of those references are our estimates from the dose that saturates a face, whereas the calculation is for its best site. The 12 chances that H₂ or CH₄ reacts at a collision with a metal were 1.6 decades off, too high in 12, which passes (rev-vdW-DF2 was 1.0 decades off, too high in 10, and passes). The 43 full layers' densities were 27% off, which misses. On metals the outcome was right for 42 of 43 molecules that react on heating, and 18 of 27 that leave whole, which misses. Another 5 of its slowest cases hadn't ended. No rate was checked for a precursor of Mo, Ru or Hf, on a native oxide, or for any precursor on a layer. The SiO₂ slab isn't in its lowest form. The values here count from the slab as it was prepared, unless they say otherwise.", "definitions": "Energies are electronic ones, in eV, with no zero-point term. A binding energy, a top and a reaction energy count from the surface and the molecule apart, and are negative where they lie lower. A reaction's top is its highest saddle, or what stands in for one, and its products may lie higher still. Its barrier is that top above the whole molecule's bound state, as it's given. No barrier was searched between that state and the gas or a path's start, so the desorption barrier is taken as the binding's size. A reaction's values are those of the site where its path was followed, and its product may lie lower at another. A table of the fastest reaction's rates takes each method's own fastest at each temperature. A star marks what is bound to the surface, and ·H a molecule or ligand that has taken up a hydrogen.", "rates": {"about": "Rates are by transition-state theory, from each named method's energies on r²SCAN+rVV10's structures, with a value for each temperature. The spread is the range of the methods' logarithms. rev-vdW-DF2 and optB88-vdW are close kin, so their agreement shows little. Gases are ideal, with their translation, rigid rotation, symmetry number and spin. Calculated vibrations are r²SCAN+rVV10's harmonic ones, of the whole molecule and of the surface's light atoms that it engages. A small imaginary one counts as real, and any under 50 cm⁻¹ is raised to that. Estimated vibrations come from a rule of ours, which turns a gas's rigid motions into soft vibrations and is fitted to calculated ones, so their prefactors are only typical ones. On 919 calculated states, most of them outside that fit, it misses the free energy's thermal part by 12% on average (about 13-fold in a rate at 280 °C), and by far more with bulky ligands, so it's shifted to match a like calculated state where there is one. Every site is taken to cover 0.2 nm², to match the calculated one, to ignore its neighbours and to trap each molecule that strikes it while it's empty. Desorption follows from that by detailed balance. “At once” marks a constant over kT/h, about 10¹³ s⁻¹, where this theory fails and no spread is given. A reaction's rate is how fast an unreacted site is converted for good, if that were its only reaction. A product can fall back until its by-product leaves, or until a further step uses it up, which is assumed to take a second. Only the time that a site spends unreacted is counted, so a rate can exceed that step's. An H atom that splits off an arriving molecule on a metal is assumed not to return. The rate includes the wait for a molecule, so it can't exceed the collisions, and methods that all reach that limit may still differ on the barrier. Tunnelling, other conformers and a weakly bound molecule's free gliding are left out, so the spread isn't the whole error. These are single steps on an ideal face, and not rates of growth.", "celsius": [150, 250, 350], "pressures_Pa": {"precursor": 10, "co-reactant": 100}}, "surfaces": {"Cu(111)": {"is": "bare Cu(111)", "work_function_eV": {"r²SCAN+rVV10": 4.94}}, "SiO₂": {"is": "amorphous SiO₂ with 4.1 OH per nm²", "note": "This is one patch of 1.5 nm² of one glass, whose sites differ from each other and from other patches'. It has strained small rings, and hollows about 5 Å deep.", "slab's_band_edges_from_the_vacuum_eV": {"r²SCAN+rVV10": {"highest_filled": -8.15, "lowest_empty": -1.93}, "HSE06-D3(BJ)": {"highest_filled": -9.09, "lowest_empty": -1.75}}}}, "precursor_on_the_clean_surfaces": {"Cu(111)": {"cell": "1.48 nm², 108 atoms before the gas, 3×3 k-points and 540 eV", "doubts": ["Some of these results are doubtful; see the notes after them."], "whole_molecule": {"held_by": "2 bonds between its O and the face's Cu and 2 bonds between its Cu and the face's Cu", "shortest_distances_Å": {"its O to the face's Cu": 2.02, "its Cu to the face's Cu": 2.55}, "its_most_stretched_bond": "Cu–N, by 16%", "bader_charge_of_the_bound_molecule_e": -0.39, "binding_energy_eV": {"r²SCAN+rVV10": -2.65, "rev-vdW-DF2": -2.21, "optB88-vdW": -2.45, "spread": "0.44 eV (17%)"}, "vibrations": "calculated", "desorption": {"log10_prefactor_per_second_at_250_C": 18.5, "log10_rate_constant_per_second": {"r²SCAN+rVV10": [-12.7, -6.7, -2.7], "rev-vdW-DF2": [-7.4, -2.4, 0.9], "optB88-vdW": [-10.3, -4.7, -1.0], "spread": [5.3, 4.3, 3.6]}}}, "fastest_reaction_by_r²SCAN+rVV10_at_250_C": {"equation": "Cu(dmap)₂ → Cu(dmap)* + dmap*", "doubts": ["Some of these results are doubtful; see the notes after them."], "sort": "scission of its Cu–dmap bond", "lengths_at_its_top_Å": {"Cu–O, parting": 2.45, "Cu–N, parting": 2.14}, "bader_charge_of_the_gas's_atoms_at_its_end_e": -0.77, "barrier_eV": {"r²SCAN+rVV10": 0.47, "rev-vdW-DF2": 0.53, "optB88-vdW": 0.54, "spread": "0.07 eV (15%)"}, "top_eV": {"r²SCAN+rVV10": -2.18, "rev-vdW-DF2": -1.68, "optB88-vdW": -1.91, "spread": "0.50 eV (23%)"}, "reaction_energy_eV": {"r²SCAN+rVV10": -3.13, "rev-vdW-DF2": -2.56, "optB88-vdW": -2.79, "spread": "0.57 eV (18%)"}, "vibrations": "calculated", "log10_prefactor_per_second_at_250_C": 12.9, "notes_on_the_results": {"doubts": ["By r²SCAN+rVV10 at 250 °C its product mostly falls back, so its rate rests on the assumed further step, and would be higher if that is quicker, as when its parts move apart on the metal or one of them desorbs.", "One of its bonds parts where no saddle was located, so its saddle is that of another stage.", "Its reaction energy is that of a lower form of the product, to which no way was calculated."]}}, "log10_rate_of_the_fastest_reaction_per_site_per_second": {"r²SCAN+rVV10": [4.1, 3.6, 4.0], "rev-vdW-DF2": [3.3, 3.7, 4.1], "optB88-vdW": [3.1, 3.4, 4.1], "spread": [1.0, 0.3, 0.1]}, "other_reactions": [{"equation": "Cu(dmap)₂ → C₁₀H₂₃CuN₂O₂* + H*, by C–H scission", "doubts": ["Some of these results are doubtful; see the notes after them."], "r²SCAN+rVV10": {"top_eV": -1.59, "reaction_energy_eV": -2.31}, "notes_on_the_results": {"doubts": ["Its reaction energy is that of a lower form of the product, to which no way was calculated."]}}], "notes_on_the_results": {"doubts": ["The lowest pose, at -2.88 eV in r²SCAN+rVV10, has one of the molecule's own bonds open. It isn't taken as the bound molecule, as a reaction's path opens such a bond on its way. That can be easy, and a molecule that settles in that pose is held more firmly, and may face higher barriers, than is given."]}}, "SiO₂": {"cell": "1.45 nm², 101 atoms before the gas, 1×1 k-points and 540 eV", "whole_molecule": {"held_by": "2 hydrogen bonds between its O and the face's H", "shortest_distances_Å": {"its O to the face's H": 1.37}, "bader_charge_of_the_bound_molecule_e": 0.2, "binding_energy_eV": {"r²SCAN+rVV10": -2.03, "rev-vdW-DF2": -1.91, "optB88-vdW": -2.25, "HSE06-D3(BJ)": -2.11, "ωB97M-V": -2.01, "spread": "0.34 eV (17%)"}, "vibrations": "calculated", "desorption": {"log10_prefactor_per_second_at_250_C": 20.0, "log10_rate_constant_per_second": {"r²SCAN+rVV10": [-3.9, 0.7, 3.8], "rev-vdW-DF2": [-2.4, 1.9, 4.8], "optB88-vdW": [-6.4, -1.4, 2.0], "HSE06-D3(BJ)": [-4.8, -0.1, 3.2], "ωB97M-V": [-3.6, 1.0, 4.0], "spread": [4.0, 3.3, 2.8]}}}, "fastest_reaction_by_r²SCAN+rVV10_at_250_C": {"equation": "O–H* + Cu(dmap)₂ → O–Cu(dmap)* + Hdmap", "sort": "exchange of its dmap with the face's O–H", "reaction_energy_with_the_by_product_in_the_gas_eV": {"r²SCAN+rVV10": -0.61, "rev-vdW-DF2": -0.71, "optB88-vdW": -0.88, "HSE06-D3(BJ)": -0.87, "ωB97M-V": -0.67, "spread": "0.27 eV (44%)"}, "desorption_barrier_of_the_by_product_eV": {"r²SCAN+rVV10": 1.17, "rev-vdW-DF2": 0.89, "optB88-vdW": 1.08, "HSE06-D3(BJ)": 1.02, "ωB97M-V": 1.24, "spread": "0.35 eV (30%)"}, "vibrations": "calculated", "notes_on_the_results": {"doubts": ["Its energy rises all the way to its products, with no transition state."]}}, "log10_rate_of_the_fastest_reaction_per_site_per_second": {"r²SCAN+rVV10": [2.5, 4.1, 4.1], "rev-vdW-DF2": [4.2, 4.1, 4.1], "optB88-vdW": [3.2, 4.1, 4.1], "HSE06-D3(BJ)": [4.1, 4.1, 4.1], "ωB97M-V": [3.4, 4.1, 4.1], "spread": [1.7, 0.0, 0.0]}}}, "co_reactant_on_the_clean_surface": {"Cu(111)": {"cell": "0.88 nm², 64 atoms before the gas, 4×4 k-points and 510 eV", "whole_molecule": {"held_by": "no bond or hydrogen bond, going by distances", "shortest_distances_Å": {"its H to the face's Cu": 2.99}, "bader_charge_of_the_bound_molecule_e": -0.01, "binding_energy_eV": {"r²SCAN+rVV10": -0.04, "rev-vdW-DF2": -0.04, "optB88-vdW": -0.06, "spread": "0.02 eV"}, "vibrations": "calculated", "desorption": {"log10_prefactor_per_second_at_250_C": 11.4, "log10_rate_constant_per_second": {"r²SCAN+rVV10": [11.9, 11.8, 11.7], "rev-vdW-DF2": [12.0, 11.9, 11.8], "optB88-vdW": [11.8, 11.7, 11.6], "spread": [0.2, 0.2, 0.2]}}}, "fastest_reaction_by_r²SCAN+rVV10_at_250_C": {"equation": "H₂ → H* + H*", "doubts": ["Some of these results are doubtful; see the notes after them."], "sort": "scission of its H–H bond", "lengths_at_its_top_Å": {"H–H, parting": 0.91}, "bader_charge_of_the_gas's_atoms_at_its_end_e": -0.6, "barrier_eV": {"r²SCAN+rVV10": 0.37, "rev-vdW-DF2": 0.57, "optB88-vdW": 0.68, "spread": "0.31 eV (84%)"}, "top_eV": {"r²SCAN+rVV10": 0.33, "rev-vdW-DF2": 0.53, "optB88-vdW": 0.62, "spread": "0.29 eV (88%)"}, "reaction_energy_eV": {"r²SCAN+rVV10": -0.73, "rev-vdW-DF2": -0.38, "optB88-vdW": -0.28, "spread": "0.45 eV (62%)"}, "vibrations": "calculated", "log10_prefactor_per_second_at_250_C": 9.6, "notes_on_the_results": {"doubts": ["By r²SCAN+rVV10 at 250 °C its H could return within a second, so its rate holds only if that H is carried off.", "Its reaction energy is that of a lower form of the product, to which no way was calculated."]}}, "log10_rate_of_the_fastest_reaction_per_site_per_second": {"r²SCAN+rVV10": [0.7, 1.4, 1.8], "rev-vdW-DF2": [-1.7, -0.6, 0.2], "optB88-vdW": [-2.8, -1.5, -0.6], "spread": [3.5, 2.9, 2.4]}}}, "comparison": {"about": "These are calculated steps on ideal slabs, and no forecast of whether or where a film grows, even where the methods agree. A rule that we built on such steps called 22 of 50 published cases of selective deposition rightly (44%), where always saying “no selectivity” gets 25. What follows comes from the same states as the rates above. The precursor's uptake is how often an empty site gains it for at least a second. Where the bound molecule stays that long, every collision is assumed to count, less any that a calculated saddle before that state turns back. Otherwise it's the collisions times the chance of its likeliest reaction that leaves its central atom there. It has a range where a product can fall back or carry that atom off, or where the whole molecule, if it ignored its neighbours, would fill most sites but leaves within a second, as the further step that uses that state up takes a second or no time. Where r²SCAN+rVV10 has a by-product leave within that second, its calculated exit is the further step, and gives no range.", "log10_of_the_precursor's_uptake_on_Cu(111)_over_that_on_SiO₂": {"r²SCAN+rVV10": [0.0, 0.0, 0.0], "rev-vdW-DF2": [0.0, 0.0, 0.0], "optB88-vdW": [0.0, 0.0, 0.0], "spread": [0.0, 0.0, 0.0]}, "at_250_C": "By r²SCAN+rVV10, on Cu(111) the precursor binds by 2.7 eV and stays, and is assumed to be taken up at every collision, which is an upper limit, as any barrier on its way in is left out. On SiO₂ the precursor is taken up by reacting (O–H* + Cu(dmap)₂ → O–Cu(dmap)* + Hdmap), at about 10^4 s⁻¹. Its calculated uptake is within tenfold on the two by all 3 methods. It's over 1 s⁻¹ on both by all 3 methods."}, "run_times": {"about": "Measured hours of all the calculations that this pair draws on, most of which other records share. A card is a GPU.", "programs": ["dft", "dft", "PET-MAD-S 1.6.0", "simple-dftd3 1.7"], "r²SCAN+rVV10": {"core_hours": 2642.69}, "rev-vdW-DF2": {"core_hours": 91.6}, "optB88-vdW": {"core_hours": 113.3}, "HSE06-D3(BJ)": {"core_hours": 8.92}, "ωB97M-V": {"core_hours": 27.33, "card_hours": 0.01}, "searches, and other runs": {"core_hours": 217.8, "card_hours": 0.05}}}